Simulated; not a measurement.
{"formula": "Yb2Ga", "space_group": "Pnma", "property": "relaxed structure and formation energy", "method": {"name": "r²SCAN", "program": "our DFT code", "known_error": "On alloys and other crystals with few anions or none in our tests, it missed measured formation enthalpies by 0.05 eV per atom and volumes by 1.5% on average. Its competing phases and elements may have used any of our builds. Put on one zero, their energies agreed within 0.13 meV per atom in nine of ten, but about one magnetic run in fifty ended in another state."}, "notes": ["A learned potential took the relaxation's first steps, and DFT finished it. No distortion of lower symmetry was looked for, except any that an order of spins or orbitals brings, so the crystal may be unstable against one.", "The values with spin–orbit coupling rest on a further run, with no atom moved. All the others leave it out. In our tests on six compounds, our DFT code and VASP differed by 0.01 eV per atom on average in the coupling's effect on the formation energy.", "The hull is built from a list of measured and predicted phases of these elements, in the same method. Most of those were relaxed by a learned potential and then loosely by DFT, which in a few left the potential's cell as it was.", "The states at the Fermi level are averaged over about 0.1 eV.", "A label such as Yb1 counts that element's sites, in the structure's order.", "The formation energy is relative to fcc Yb and α-Ga.", "Our list of phases has no other structure of this formula, so none was compared.", "r²SCAN binds trivalent Yb too weakly, by about 0.6 eV for each Yb atom beyond its usual error, and divalent YbCl₂ by 0.4, in our tests against measurement. It also puts Yb's filled 4f levels too high, which narrows the gap of a compound of divalent Yb or closes it."], "values": {"formation_energy_eV_per_atom": -0.481, "energy_above_hull_meV_per_atom": 0, "cohesive_energy_eV_per_atom": 2.78, "band_gap_eV": 0.0, "states_at_fermi_level_per_eV_per_atom": 1.62, "unenhanced_sommerfeld_coefficient_mJ_per_K2_per_mol_of_atoms": 3.81, "density_g_per_cm3": 8.88, "volume_Å3_per_atom": 25.92, "magnetic_order": "none", "formation_energy_with_spin_orbit_eV_per_atom": -0.505, "band_gap_with_spin_orbit_eV": 0.0, "states_at_fermi_level_with_spin_orbit_per_eV_per_atom": null, "dimensions_of_bonding": 3, "is_polar": false, "nearest_neighbours_Å": {"Yb–Ga": 2.99}, "neighbours": {"Yb1": "5 Ga (1 at 3.11, 2 at 3.14 and 2 at 3.49 Å) and 8 Yb at 3.43 to 3.59 Å", "Yb2": "4 Ga (1 at 2.99, 1 at 3.02 and 2 at 3.04 Å) and 8 Yb at 3.43 to 3.63 Å", "Ga": "9 Yb at 2.99 to 3.49 Å"}, "lowest_mixture_of_other_formulas": [{"formula": "Yb9Ga4", "space_group": "I4/m", "share_of_atoms": 0.619, "formation_energy_eV_per_atom": -0.435, "structure_is_by_analogy": true}, {"formula": "Yb5Ga3", "space_group": "I4/mcm", "share_of_atoms": 0.381, "formation_energy_eV_per_atom": -0.502, "structure_is_by_analogy": true}], "energy_above_that_mixture_meV_per_atom": -20}, "structure": {"cell": {"a": 6.876, "b": 4.927, "c": 9.181}, "sites": [["Yb", "4c", 0.026, 0.25, 0.195], ["Yb", "4c", 0.1683, 0.25, 0.5716], ["Ga", "4c", 0.231, 0.25, 0.8935]], "relaxed_in": "r²SCAN", "before_relaxation": {"source": "a calculated one from the Materials Project", "space_group": "Pnma", "cell": {"a": 6.951, "b": 5.074, "c": 9.46}, "sites": [["Yb", "4c", 0.0242, 0.25, 0.195], ["Yb", "4c", 0.1699, 0.25, 0.57], ["Ga", "4c", 0.2311, 0.25, 0.8935]]}}, "measured": ["The measured melting point is 928 K (assessed by the Alloy Phase Diagram Program)."], "notes_on_the_results": {"notes": ["The relaxed crystal is itself among the listed phases, one from the Materials Project, and the Materials Project or the COD lists a sample in its space group.", "No lower state came from starting with parallel or opposed spins."]}, "run_times": {"relaxation_and_ground_state": ["Our DFT code, r²SCAN single point, 9 runs (12 atoms): from 12 s (108 k-points, light settings) to 80 s (108 k-points, spin-polarised, light settings) on 4 vCPUs (AMD EPYC), summing to 7.0 min.", "Our DFT code, r²SCAN single point, 2 runs (12 atoms): 11 s (280 k-points) and 15 s (108 k-points, spin-polarised, light settings) on 16 vCPUs (AMD EPYC).", "Our DFT code, r²SCAN relaxation, 2 runs (12 atoms): 12 s (120 k-points, 2 steps) and 25 s (108 k-points, 7 steps) on 16 vCPUs (AMD EPYC).", "Our DFT code, r²SCAN single point with band energies (12 atoms, 144 k-points, bands at 156 k-points): 23 s on 16 vCPUs (AMD EPYC).", "Our DFT code, r²SCAN single point with density of states (12 atoms, 90 k-points, 720-point k-mesh for the density of states): 19 s on 16 vCPUs (AMD EPYC).", "Our DFT code, r²SCAN+SOC single point with density of states (12 atoms, 90 k-points, 720-point k-mesh for the density of states): 73 s on 16 vCPUs (AMD EPYC).", "Together these used 76 vCPU-minutes."]}}